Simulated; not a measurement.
{"series": "on hydroxylated anatase TiO₂(001), with 4.7 terminal OH per nm²: Ti(NEtMe)₄ loses one NEtMe after another, the first as it arrives from the gas", "what_changes": "the number of ligands already lost", "about": "These values are gathered from the members' own records, and the series may have further members that aren't given here. A pair of members is compared in the methods that have both. The methods disagree on it if two put it in opposite orders, each by more than any stated margin, and it's otherwise too close to tell if one is within that margin. Signs are counted likewise. A percentage is null where the mean size is within the margin. Agreement between methods doesn't show that they're right.", "quantities": [{"quantity": "the largest rise on the whole way from the reactants to the products, any desorption included, in eV", "methods_and_checks": ["Plane-wave PAW DFT on slabs in the DFT code, with no zero-point terms. A learned potential proposed the structures, r²SCAN+rVV10 converged them, and any other method is a single point on those. This sort of step missed our check against measurements. Against 4 measured apparent activation energies, of silanes with silica's OH and of water with Al–CH₃, with zero-point terms added, r²SCAN+rVV10 was off by 0.27 eV on average (31% of their mean size), and too low in 2. On the same structures the error was 0.26 eV (30%) in HSE06-D3(BJ), 0.28 eV (33%) in rev-vdW-DF2, 0.48 eV (56%) in RPBE. Of 5 differences over 0.3 eV between those cases, r²SCAN+rVV10 had the right sign in 3, and was off by 0.45 eV (55%) on average. One reference was measured in supercritical CO₂, and one is our slope through two measured rates. No barrier of a metal precursor, or on a nitride, was checked. As a rough test of energies, one molecule's ligand exchanges in r²SCAN+rVV10 released this share of a whole cycle's measured heat, which includes the film's condensation: 72% for Al₂O₃. RPBE has no dispersion term, so can put a state that dispersion binds, as it does a large adsorbed molecule, far too high. The methods' agreement is therefore also counted without it."], "members": [{"member": "0", "note": "No saddle was found.", "r²SCAN+rVV10": 0.18, "HSE06-D3(BJ)": 0.0, "rev-vdW-DF2": 0.09, "RPBE": 0.63}, {"member": "1", "note": "Its own record lists a doubt. Its step draws two distant sites together, and its energies may be far lower at a closer pair. It counts from a metastable form of the surface, which other members may not.", "r²SCAN+rVV10": 0.32, "HSE06-D3(BJ)": 0.31, "rev-vdW-DF2": 0.27, "RPBE": 0.24}], "agreement": {"margin": 0.03, "all methods but RPBE": {"on_each_member's_sign": {"agree": 1, "disagree": 0, "too_close_to_tell": 1}, "on_each_pair's_order": {"agree": 1, "disagree": 0}}, "all methods": {"on_each_member's_sign": {"agree": 1, "disagree": 0, "too_close_to_tell": 1}, "on_each_pair's_order": {"agree": 0, "disagree": 1}}, "HSE06-D3(BJ) against r²SCAN+rVV10": {"on_each_member's_sign": {"agree": 1, "disagree": 0, "too_close_to_tell": 1}, "on_each_pair's_order": {"agree": 1, "disagree": 0}, "mean_difference": -0.095, "mean_absolute_difference_as_percent_of_the_mean_size": 38.0, "mean_absolute_difference_in_changes_between_members_as_percent_of_their_mean_size": 121.4}, "rev-vdW-DF2 against r²SCAN+rVV10": {"on_each_member's_sign": {"agree": 2, "disagree": 0}, "on_each_pair's_order": {"agree": 1, "disagree": 0}, "mean_difference": -0.07, "mean_absolute_difference_as_percent_of_the_mean_size": 28.0, "mean_absolute_difference_in_changes_between_members_as_percent_of_their_mean_size": 28.6}, "RPBE against r²SCAN+rVV10": {"on_each_member's_sign": {"agree": 2, "disagree": 0}, "on_each_pair's_order": {"agree": 0, "disagree": 1}, "mean_difference": 0.185, "mean_absolute_difference_as_percent_of_the_mean_size": 106.0, "mean_absolute_difference_in_changes_between_members_as_percent_of_their_mean_size": 378.6}}}, {"quantity": "the reaction energy, in eV", "methods_and_checks": ["Plane-wave PAW DFT on slabs in the DFT code, with no zero-point terms. A learned potential proposed the structures, r²SCAN+rVV10 converged them, and any other method is a single point on those. This sort of step missed our check against measurements. Against 4 measured apparent activation energies, of silanes with silica's OH and of water with Al–CH₃, with zero-point terms added, r²SCAN+rVV10 was off by 0.27 eV on average (31% of their mean size), and too low in 2. On the same structures the error was 0.26 eV (30%) in HSE06-D3(BJ), 0.28 eV (33%) in rev-vdW-DF2, 0.48 eV (56%) in RPBE. Of 5 differences over 0.3 eV between those cases, r²SCAN+rVV10 had the right sign in 3, and was off by 0.45 eV (55%) on average. One reference was measured in supercritical CO₂, and one is our slope through two measured rates. No barrier of a metal precursor, or on a nitride, was checked. As a rough test of energies, one molecule's ligand exchanges in r²SCAN+rVV10 released this share of a whole cycle's measured heat, which includes the film's condensation: 72% for Al₂O₃. RPBE has no dispersion term, so can put a state that dispersion binds, as it does a large adsorbed molecule, far too high. The methods' agreement is therefore also counted without it."], "members": [{"member": "0", "r²SCAN+rVV10": -1.79, "HSE06-D3(BJ)": -1.94, "rev-vdW-DF2": -1.62, "RPBE": -0.66}, {"member": "1", "note": "Its own record lists a doubt. Its step draws two distant sites together, and its energies may be far lower at a closer pair. It counts from a metastable form of the surface, which other members may not.", "r²SCAN+rVV10": -0.01, "HSE06-D3(BJ)": 0.01, "rev-vdW-DF2": -0.02, "RPBE": -0.82}], "agreement": {"margin": 0.03, "all methods but RPBE": {"on_each_member's_sign": {"agree": 1, "disagree": 0, "too_close_to_tell": 1}, "on_each_pair's_order": {"agree": 1, "disagree": 0}}, "all methods": {"on_each_member's_sign": {"agree": 1, "disagree": 0, "too_close_to_tell": 1}, "on_each_pair's_order": {"agree": 0, "disagree": 1}}, "HSE06-D3(BJ) against r²SCAN+rVV10": {"on_each_member's_sign": {"agree": 1, "disagree": 0, "too_close_to_tell": 1}, "on_each_pair's_order": {"agree": 1, "disagree": 0}, "mean_difference": -0.065, "mean_absolute_difference_as_percent_of_the_mean_size": 9.4, "mean_absolute_difference_in_changes_between_members_as_percent_of_their_mean_size": 9.6}, "rev-vdW-DF2 against r²SCAN+rVV10": {"on_each_member's_sign": {"agree": 1, "disagree": 0, "too_close_to_tell": 1}, "on_each_pair's_order": {"agree": 1, "disagree": 0}, "mean_difference": 0.08, "mean_absolute_difference_as_percent_of_the_mean_size": 10.0, "mean_absolute_difference_in_changes_between_members_as_percent_of_their_mean_size": 10.1}, "RPBE against r²SCAN+rVV10": {"on_each_member's_sign": {"agree": 1, "disagree": 0, "too_close_to_tell": 1}, "on_each_pair's_order": {"agree": 0, "disagree": 1}, "mean_difference": 0.16, "mean_absolute_difference_as_percent_of_the_mean_size": 107.8, "mean_absolute_difference_in_changes_between_members_as_percent_of_their_mean_size": 109.0}}}]}